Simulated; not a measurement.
{"formula": "SrS", "space_group": "Fm-3m", "property": "the electronic and static permittivities, Born charges and optical vibrations at Γ", "method": {"name": "the dielectric response, starting from the crystal as relaxed in r²SCAN+rVV10", "program": "our DFT code", "run_in": "r²SCAN+rVV10", "as_run": ["Our DFT code calculated the response to a field by perturbation theory in r²SCAN, and the vibrations at Γ from displacements in r²SCAN+rVV10, for the relaxed crystal."], "by_quantity": ["birefringence: r²SCAN, of the electrons alone, at long wavelengths; in size", "electronic permittivity: r²SCAN", "refractive index: r²SCAN, of the electrons alone, at long wavelengths"], "in_general": "Perturbation theory gives the electronic permittivity and, except in most magnets, the Born charges. Where it can't take the ground state's functional, another stands in. Harmonic vibrations give the ions' part. Against measurements, r²SCAN's electronic permittivity was typically 5% off (HSE06's 2%), at worst 31% high or 66% low, and the top frequency 3%. Across 120 crystals, r²SCAN's static permittivity was typically 4% off below 20, and 21% above. Our DFT code gives the electrons' response and force constants. A repeat uses VASP. Our own scripts take slopes where runs give only forces or Berry phases, impose symmetry and sum rules, find the modes, and apply Gonze and Lee's formulas."}, "notes": ["Our DFT code calculated the response to a field by perturbation theory in r²SCAN, and the vibrations at Γ from displacements in r²SCAN+rVV10, for the relaxed crystal."], "structure": {"cell": {"a": 6.017}, "sites": [["Sr", "4a", 0, 0, 0], ["S", "4b", 0.5, 0.5, 0.5]], "relaxed_in": "r²SCAN+rVV10", "starting_structure": "a measured one from the Crystallography Open Database"}, "values": {"electronic_permittivity": "4.29 (in r²SCAN)", "static_permittivity": 10.2, "refractive_index": "2.072 (in r²SCAN)", "birefringence": "0 (in r²SCAN)", "lowest_optical_vibration_at_Γ_in_cm⁻¹": 191, "highest_vibration_at_Γ_without_the_longitudinal_shift_in_cm⁻¹": 191, "highest_vibration_at_Γ_with_the_longitudinal_shift_in_cm⁻¹": 293}, "notes_on_the_results": {"notes": ["Electronic permittivity ε∞, with the ions held: 4.29. Well below the gap and above the vibrations, the mean gives a refractive index of 2.072.", "Born charges in e, as means over directions: Sr +2.36, S −2.36.", "Static permittivity, with the ions free and the cell held: 10.2. The ions' part comes from the vibration at 191 cm⁻¹, whose kinetic energy is 73% S and 27% Sr.", "Optical vibrations at Γ, without the longitudinal shift, in cm⁻¹: 191* (×3). Those marked * are infrared-active. With the field that a long polar wave brings, the highest frequency in any direction is 293 cm⁻¹."]}, "run_times": {"this_calculation": ["Our DFT code, r²SCAN+rVV10 finite-difference Γ-point phonons with their ground state (2 atoms, 6×6×6 k-mesh): 28 s on 4 vCPUs (Intel Xeon).", "Our DFT code, r²SCAN DFPT permittivity and Born charges with their ground state (2 atoms, 6×6×6 k-mesh, 6×6×6 k-mesh for the field's response in a reduced basis): 9 s on 4 vCPUs (Intel Xeon).", "Together these used 2.5 vCPU-minutes."]}}